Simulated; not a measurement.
{"formula": "EuOs4Sb12", "space_group": "Im-3", "property": "sound speeds, the Debye temperature, and rough estimates of the thermal conductivity", "method": {"name": "Christoffel's equation for sound, starting from the crystal as relaxed in r²SCAN+D4", "program": "dft", "run_in": "r²SCAN+D4", "by_quantity": ["Debye temperature, longitudinal speed of sound, transverse speed of sound: r²SCAN+D4, from the elastic constants"], "in_general": "The elastic constants, from strained cells in the ground state's own method, give the speeds and the Debye temperature. Cahill's model gives the conductivity of a glass, and Slack's formula a rough one for the crystal, with no scattering calculated and the anharmonicity guessed from Poisson's ratio. In our test on 51 measured crystals, with r²SCAN's elastic constants, Slack's was typically off by a factor of 2.6, either way. The ground state's own program gives the stresses. Our own scripts fit the elastic constants to them, and apply the published formulas."}, "structure": {"cell": {"a": 9.34}, "sites": [["Eu", "2a", 0, 0, 0], ["Os", "8c", 0.25, 0.25, 0.25], ["Sb", "24g", 0, 0.1566, 0.3409]], "relaxed_in": "r²SCAN+D4", "starting_structure": "a calculated one from the Materials Project"}, "values": {"longitudinal_sound_speed_of_a_polycrystal_in_km/s": 4.37, "shear_sound_speed_of_a_polycrystal_in_km/s": 2.41, "Debye_mean_of_the_sound_speeds_in_km/s": 2.67, "highest_sound_speed_in_any_direction_in_km/s": 4.73, "lowest_sound_speed_in_any_direction_in_km/s": 2.14, "acoustic_impedance_of_a_polycrystal_in_MRayl": 42.3, "Debye_temperature_from_the_elastic_constants_in_K": 275, "least_lattice_thermal_conductivity_at_300_K_by_Cahill's_model_in_W/(m_K)": 0.58, "lattice_thermal_conductivity_at_300_K_by_Slack's_formula_in_W/(m_K)": null}, "notes_on_the_results": {"notes": ["Sound, from the elastic constants by the DFT code's r²SCAN+D4: in a polycrystal 4.37 km/s lengthwise and 2.41 in shear, from a bulk modulus of 110 GPa, a shear modulus of 56.3 GPa and a density of 9.68 g/cm³. Its acoustic impedance is 42.3 MRayl.", "The three waves' speeds in km/s are 4.73, 2.14 and 2.14 along a. Over all directions they range from 2.14 to 4.73.", "Debye temperature: 275 K, from a mean speed of 2.67 km/s, which is over the single crystal's directions and weights the slowest waves most.", "Cahill's model gives 0.58 W/(m K) at 300 K for the conductivity that its lattice would have as a glass, which is roughly the least that it could have.", "In r²SCAN+D4 it is a metal, whose electrons carry and scatter heat, so Slack's estimate is left out.", "A scan of these strained cells with the program dftd4 found no sharp step in D4."]}, "run_times": {"this_calculation": ["r²SCAN+D4 relaxation in a fixed cell for the elastic constants, 3 runs (17 atoms, 9×9×9 k-mesh, spin-polarised): from 1.9 min (3 steps) to 32 min (5 steps) on 16 vCPUs, summing to 54 min.", "dftd4, D4 dispersion coefficients under strain (17 atoms): 1 s on 4 vCPUs (AMD EPYC).", "Together these used 14 vCPU-hours."]}}